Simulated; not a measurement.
{"formula": "CsLiNpCl6", "space_group": "P-31c", "property": "refractive index and optical absorption", "method": {"name": "r²SCAN+rVV10 by independent particles, moved to HSE06's gap, without excitons, local fields, phonons or spin–orbit coupling", "program": "dft", "known_error": "We have no test on magnets, and in our tests on 54 other crystals with direct gaps over 1.2 eV, it missed the refractive index measured below the gap by 3% on average."}, "notes": ["In a magnet one shift for all transitions is crude, and those within an ion's own shell, which colour many such crystals, are missing. With Np, spin–orbit coupling could lower the edge by anything from almost nothing to about 1.2 eV, and no value from this spectrum is corrected for that. If p, d or f levels of Np form a band edge, spin–orbit coupling mixes them, which can brighten a weak or forbidden transition, though not one that parity forbids, and can shrink the spread between polarisations. r²SCAN+rVV10 misplaces the f levels of Np, so the transitions from or to them are unreliable.", "Spin–orbit coupling, which is left out, splits a partly filled f shell, and may change the gap and this spectrum markedly.", "The onsets share the error of HSE06's gap. We have no test on such magnets, and in our tests on four magnetic dioxides of actinides HSE06 missed the measured gap by 0.3 eV on average.", "The remaining notes are on the crystal's structure and ground state.", "A partly filled 5f shell has several states in r²SCAN, and a calculation can end in one that is up to 0.1 eV per atom above the lowest, with another gap and another ranking of the magnetic orders.", "The ground state's moments on neptunium are the spins alone, without the orbital moments that spin–orbit coupling brings. The real moments on neptunium, and their order, may be quite different, or they may vanish.", "r²SCAN puts the filled 5f levels of neptunium too high and the empty ones too low, so the real gap may be much wider than r²SCAN's, as it was by 1.5 to 2 eV in our tests of three dioxides.", "With spin–orbit coupling a gap in r²SCAN+rVV10 is usually too narrow, so it needn't be nearer the real one than the gap without.", "r²SCAN+rVV10 can choose the wrong magnetic order, or give one to a crystal that really has none."], "caution": "Some of these results are doubtful; see the notes after them.", "values": {"refractive_index_at_long_wavelengths": 1.64, "electronic_permittivity": 2.68, "refractive_index_at_589_nm": 1.66, "birefringence_at_long_wavelengths": 0.006, "birefringence_at_589_nm": 0.008, "abbe_number": 37, "onset_of_direct_absorption_at_1_per_μm_eV": 3.76, "onset_above_band_gap_eV": 0.01, "onset_of_direct_absorption_at_10_per_μm_eV": 4.97, "direct_absorption_at_589_nm_per_μm": 0, "efficiency_of_an_ideal_solar_cell_0.5_μm_thick_by_direct_absorption_percent": 0.3}, "structure": {"cell": {"a": 6.663, "c": 15.593}, "sites": [["Cs", "2b", 0, 0, 0], ["Li", "2c", "1/3", "2/3", 0.25], ["Np", "2d", "2/3", "1/3", 0.25], ["Cl", "12i", -0.0044, 0.3634, 0.6546]], "relaxed_in": "r²SCAN+rVV10", "starting_structure": "a calculated one from the Alexandria database"}, "ground_state": {"method": "r²SCAN+rVV10", "program": "dft", "energy_above_hull_meV_per_atom": 37, "magnetic_order": "ferromagnetic", "kind_of_order_is_decided_in_this_method": false}, "notes_on_the_results": {"notes": ["Every transition is moved up by 1.86 eV, which makes the least direct gap 3.76 eV, as in HSE06. That is also its band gap, to within 0.02 eV.", "The transition across r²SCAN+rVV10's least direct gap, at M, is forbidden or nearly so: its Kane energy 2|p|²/m is under 0.01 eV. The first transition at that point whose mean Kane energy is 1 eV or more lies 2.99 eV higher.", "Some polarisation reaches 1 per μm at 3.76 eV, but from 3.88 to 4.90 eV none does, and only at 4.90 eV do they all. By axis, it is first reached at 3.76 eV across c and 4.90 eV along c. In between, the strongest absorption falls back to 0.00 per μm, at 4.21 eV.", "Up to 11 eV, the mean ε₂, smoothed by 0.1 eV, has 5 peaks, of which the lowest in energy and the most prominent are 0.88 at 5.1 eV, 3.7 at 6.9 eV, 1.1 at 7.9 eV and 2.7 at 9.1 eV.", "A weaker band lies below the main absorption, and the onset at 1 per μm may be either's.", "The remaining notes are on the crystal's structure and ground state.", "The magnetic order is undecided, since the lowest states are too close to rank with confidence."]}, "run_times": {"this_property": ["HSE06 single point with band energies (18 atoms, 12 k-points, bands at 3 k-points, spin-polarised): 4.8 min on 16 vCPUs (Intel Xeon).", "HSE06 single point with band energies (18 atoms, 12 k-points, bands at 3 k-points, spin-polarised): 1.8 min on 32 vCPUs (Intel Xeon).", "PBEsol+U single point, 5 runs (18 atoms, 9 k-points, spin-polarised): 16 s to 2.4 min each on 4 vCPUs (Intel Xeon), summing to 5.5 min.", "PBEsol+U search for the lowest filling of the orbitals (18 atoms, 9 k-points, spin-polarised, light settings): 7.9 min on 4 vCPUs (Intel Xeon).", "r²SCAN+rVV10 single point with independent-particle optics, 2 runs (18 atoms, 75 k-points, spin-polarised): 51 s (1 k-point for the optics, 60 empty bands) and 5.6 min (127 empty bands, k·p interpolation between the k-points) on 16 vCPUs (Intel Xeon).", "Together these used 4.9 vCPU-hours."]}}